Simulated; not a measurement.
{"formula": "Ni2CoGe", "space_group": "I4/mmm", "property": "Bader charges", "method": {"name": "r²SCAN, with Bader's analysis of the density", "program": "our DFT code", "known_error": "In our tests on over 100 crystals, our DFT code's and VASP's mean charges of an element differed by 0.01 e in the median, and by about 0.3 e at most, in perchlorates, where our DFT code's match a calculation with all the electrons."}, "notes": ["Sites are numbered by element in the order of the structure's list, and are given only where an element's atoms differ by 0.05 e or more.", "A Bader charge is not an oxidation state: in a salt it's usually smaller, and in an alloy it also counts how the atoms share the space.", "Our own script averages the atoms' charges, and gives any maximum of the density on a bond between two like atoms of a non-metal or metalloid to those atoms.", "Electrons between the atoms, as in an electride, count as an atom's unless the density has a maximum there.", "The remaining notes are on the crystal's structure and ground state.", "r²SCAN puts the magnetic metals Cr, Fe and Co too low in energy beside many of their compounds, so one that has been made can seem unstable, most of all where that element is among its competing phases.", "r²SCAN can give a metal moments that are too large, or that the real one lacks, and can choose the wrong order."], "caution": "The crystal's structure or ground state is in some doubt; see the notes after the results.", "structure": {"cell": {"a": 3.525, "c": 14.462}, "sites": [["Ni", "4c", 0, 0.5, 0], ["Ni", "4e", 0, 0, 0.1243], ["Co", "4d", 0, 0.5, 0.25], ["Ge", "4e", 0, 0, 0.3788]], "relaxed_in": "r²SCAN", "starting_structure": "a calculated one from the Alexandria database"}, "values": {"mean_charges_e": {"Ni": -0.1, "Co": 0.12, "Ge": 0.08}, "charges_of_unlike_sites_e": {"Ni1": -0.07, "Ni2": -0.13}, "mean_basin_volumes_Å3": {"Ni": 10.7, "Co": 10.7, "Ge": 12.8}}, "ground_state": {"method": "r²SCAN", "program": "our DFT code", "energy_above_hull_meV_per_atom": 75, "magnetic_order": "ferromagnetic", "kind_of_order_is_decided_in_this_method": false}, "notes_on_the_results": {"notes": ["The remaining notes are on the crystal's structure and ground state.", "Another structure of this formula, one from Alexandria in space group P4/mmm, lies 6 meV per atom below the crystal.", "The magnetic order is undecided, since the lowest states are too close to rank with confidence."]}, "run_times": {"this_property": ["Our DFT code, r²SCAN single point with Bader charges (8 atoms, 1,024 k-points, spin-polarised): 4.8 min on 4 vCPUs (Intel Xeon)."]}}